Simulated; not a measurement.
{"formula": "HfZrPd2", "space_group": "P4/mmm", "property": "electric field gradients and quadrupole couplings", "method": {"name": "r²SCAN", "program": "our DFT code", "known_error": "In our tests on 74 crystals, 83 quadrupole couplings of various elements lay typically 10% from the measured ones, and within 25% four times in five, though small ones can be far off."}, "notes": ["The gradients are for atoms at rest. Vzz is the tensor's principal value of largest size. A coupling is the size of eQVzz/h, for the isotope's tabulated quadrupole moment Q (Stone, IAEA, INDC(NDS)-0833, 2021).", "Spin–orbit coupling is left out, which can move the gradients at and beside Hf. In our tests it moved some heavy elements' by next to nothing, and Bi's in Bi₂Se₃ by over half.", "The gradient at Pd is what is left of large parts that cancel. In our repeats of gradients over 0.3 × 10²¹ V/m² that passed our other checks, our DFT code's and VASP's sizes differed by over a quarter at 3 of 36 sites of Pd and 12 of 55 of Pt."], "caution": "Some of these results are doubtful; see the notes after them.", "structure": {"cell": {"a": 4.716, "c": 3.302}, "sites": [["Hf", "1a", 0, 0, 0], ["Zr", "1c", 0.5, 0.5, 0], ["Pd", "2e", 0, 0.5, 0.5]], "relaxed_in": "r²SCAN", "starting_structure": "a calculated one from the Alexandria database"}, "values": {"sites": {"Hf": {"Vzz_1e21_V_per_m2": -0.06, "asymmetry": 0.0, "Vzz_axis": "along c", "isotope": "177Hf", "quadrupole_coupling_size_MHz": 5.06, "highest_NQR_line_MHz": 1.08}, "Zr": {"Vzz_1e21_V_per_m2": 0.15, "asymmetry": 0.0, "isotope": "91Zr", "quadrupole_coupling_size_MHz": 0.643, "highest_NQR_line_MHz": 0.193}, "Pd": {"Vzz_1e21_V_per_m2": 0.65, "asymmetry": 0.57, "isotope": "105Pd", "quadrupole_coupling_size_MHz": 10.3, "highest_NQR_line_MHz": 2.93}}}, "ground_state": {"method": "r²SCAN", "program": "our DFT code", "energy_above_hull_meV_per_atom": 97, "magnetic_order": "none"}, "notes_on_the_results": {"notes": ["At Hf, a coarser mesh of k-points changes the gradient by 29%.", "At Zr and Pd, a coarser mesh of k-points may change the gradient by up to a quarter, or by 0.04 × 10²¹ V/m² where it is small.", "The remaining notes are on the crystal's structure and ground state.", "Another structure of this formula, one from OQMD in space group Amm2, lies 96 meV per atom below the crystal."]}, "run_times": {"this_property": ["Our DFT code, r²SCAN single point with electric field gradients (4 atoms, 13,294 k-points): 12 s on 16 vCPUs (AMD EPYC).", "Our DFT code, r²SCAN single point with electric field gradients (4 atoms, 5,184 k-points): 62 s on 4 vCPUs (Intel Xeon).", "Together these used 7.3 vCPU-minutes."]}}